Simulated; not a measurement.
{"step": "MoF* → Mo* + F*", "face": "tetragonal MoSi₂(110)", "about": "Part of a network of reactions for the thermal atomic layer deposition of MoSi2 on itself. The slab was cut from the crystal at rev-vdW-DF2's lattice (a = 3.215, c = 7.867 Å), and is 6.8 Å thick, with its lowest 50% of atoms held and Mo and Si outermost. In rev-vdW-DF2 its surface energy is 8% above that of the lowest face that was tried, (112), at chemical potentials midway between those of the film's equilibria with its two neighbouring solids. In rev-vdW-DF2's tests of this slab with Cl, CO and an adatom, a finer k-mesh than the energies' moved an energy of adsorption by up to 0.005 eV (0.2%), a wider cell (where the site was the same) by 0.007 eV (0.3%), and more held layers by 0.04 eV (2.1%), where the percentages are of those energies' mean size. The film is taken to be this form of the crystal, though it may grow in another, or be amorphous.", "method": "Plane-wave PAW DFT in our DFT code. rev-vdW-DF2 made the structures and vibrations, from starts that learned potentials proposed, and r²SCAN+rVV10, optB88-vdW and RPBE are single points on those structures. optB88-vdW is close kin to rev-vdW-DF2, so their agreement shows little, and RPBE has no dispersion, so it binds large fragments too weakly. A star marks what is adsorbed. Each fragment is alone in its cell on a clean face, where a film that grows is crowded and rough. Energies are electronic, with no zero-point energy unless they say so. The slab is Mo28Si56, with its lowest 42 atoms held, in a cell of 1.25 nm² by 22.5 Å, with a dipole correction. Its k-mesh is 2×2 shifted for structures and 3×3 for energies, which are extrapolated from a Gaussian smearing of 0.2 eV. Each energy had a search for lower electronic states. rev-vdW-DF2's also tested for a magnet, and the other methods have spin only where it found one. Wavenumbers are with the slab held still, so by the reduced mass the stretch of a bond to one of its atoms is too low, by up to about half where that atom is much the lighter. Reactants and products are each at their lowest found, and apart, from runs that aren't among those timed here. Atoms count as bonded within 1.22 times the sum of their covalent radii plus 0.1 Å, and hollows of different stacking aren't told apart.", "search": "The learned potential PET-MAD began 18 scans and 40 guesses with the bonds half made, and refined the lowest, which it also tried at 24 other places. Another learned potential climbed from 32 copies of the lowest tops. DFT tried 2 of the lowest paths, and a lower one may exist. Moves between sites and conformers are taken to be faster than the step. One calculator jumped between all these structures, which is the likely cause of any warning on its trajectory's energy.", "known_errors": ["Against 15 barriers of small molecules on Ru, Rh, Ir and NiAl, derived from measurements (three are those of functionals that match molecular beams, one of them RPBE), the mean absolute error was 0.41 eV (46% of the mean size) in rev-vdW-DF2, 0.50 (55%) in r²SCAN+rVV10, 0.35 (39%) in optB88-vdW and 0.16 (18%) in RPBE. On average rev-vdW-DF2 put the 7 from the gas 0.56 eV (77%) too low, the 5 splittings on the surface 0.29 eV (31%) too low and the 3 recombinations 0.28 eV (22%) too high. In rev-vdW-DF2, 29 differences between them of over 0.2 eV (0.87 on average) were 58% off, and 86% had the right sign. So rev-vdW-DF2 missed our pass mark (0.2 eV and 25%, with differences under 50% off and 85% right in sign). RPBE met it. Trends between faces are barely tested. No measured case had a halogen, a precursor or a large ligand, or was on Mo or a silicide.", "In all 26 whole reactions that were checked against tabulated enthalpies (of metal halides, carbonyls and RuO₄), all four methods put the way from the gaseous precursor to the film too far uphill, by a mean 1.6 to 1.9 eV a molecule (47% to 57% of the mean size). Their spread doesn't show this error, and how it's shared among the steps is unknown.", "A random 162 steps were searched again on PET-MAD alone, about three times as hard and from another seed. In rev-vdW-DF2 its top was over 0.1 eV lower (about 14% of a typical barrier) in 24, and that much higher in 11. Only 10 of the lower ones were converged saddles that lead to the products, and those were at most 0.5 eV lower.", "As a test of the program alone, VASP made r²SCAN+rVV10 single points on the same structures for 1099 steps of smaller fragments without spin. Its barriers differed from our DFT code's by a mean 0.004 eV (0.6% of their mean size), and by at most 0.03."], "outcome": "The top is a saddle that was converged on DFT's forces, with a negative curvature along its mode. DFT relaxations from its two sides gave the structures before and after it. Those could stop at 0.05 eV/Å, so either may be a shelf and no true minimum.", "top_above_the_reactants_eV": {"rev-vdW-DF2": 0.97, "r²SCAN+rVV10": 1.09, "optB88-vdW": 0.92, "RPBE": 1.14, "range": "0.22 eV, 21% of their mean size (0.17 eV without RPBE)"}, "reaction_energy_eV": {"rev-vdW-DF2": 0.8, "r²SCAN+rVV10": 0.88, "optB88-vdW": 0.79, "RPBE": 0.95, "range": "0.16 eV, 19% of their mean size (0.09 eV without RPBE)", "signs": "agree"}, "rates": {"about": "By transition-state theory, at kT/h over the highest in free energy of the top and the two sides, with no tunnelling, diffusion or count of equivalent paths. Where two fragments meet, a constant is per site, and is to be multiplied by both coverages. The adsorbate's atoms vibrate harmonically on a rigid slab, with imaginary modes and those under 50 cm⁻¹ raised to that, which understates the entropy of what is loosely bound.", "°C": [200, 300, 400], "forward": {"rev-vdW-DF2_zero_point_change_to_the_top_eV": -0.02, "rev-vdW-DF2_prefactor_over_the_top_at_300_°C_per_s": "2.1e+12", "log10_rate_constant_per_s": {"rev-vdW-DF2": [2.1, 3.9, 5.2], "r²SCAN+rVV10": [0.9, 2.9, 4.3], "optB88-vdW": [2.7, 4.4, 5.6], "RPBE": [0.3, 2.4, 3.9], "range": [2.4, 2.0, 1.7], "range_without_RPBE": [1.8, 1.5, 1.3]}}, "backward": {"rev-vdW-DF2_zero_point_change_to_the_top_eV": -0.01, "rev-vdW-DF2_prefactor_over_the_top_at_300_°C_per_s": "3.3e+12", "log10_rate_constant_per_s": {"rev-vdW-DF2": [10.8, 11.2, 11.4], "r²SCAN+rVV10": [10.5, 10.8, 11.1], "optB88-vdW": [11.2, 11.5, 11.6], "RPBE": [10.6, 11.0, 11.2], "range": [0.7, 0.7, 0.5], "range_without_RPBE": [0.7, 0.7, 0.5]}}}, "in_rev-vdW-DF2": {"apart": {"MoF*": "Mo to 2 Mo and 2 Si", "Mo*": "Mo to 2 Mo and 2 Si", "F*": "F to 1 Mo"}, "along_the_path": {"before": {"eV_against_the_top_on_the_structures_mesh": -0.96, "parting_Mo1–F2_Å": 1.9, "bonded": "Mo to 2 Mo and 2 Si"}, "top": {"eV_against_the_top_on_the_structures_mesh": 0.0, "parting_Mo1–F2_Å": 2.12, "bonded": "Mo to 1 Mo and 3 Si; F to 1 Si"}, "after": {"eV_against_the_top_on_the_structures_mesh": -0.09, "parting_Mo1–F2_Å": 3.15, "bonded": "Mo to 2 Mo and 2 Si; F to 1 Si"}}, "at_the_top": {"bonds_to_the_slab_Å": {"Mo1–Si(s)": [2.27, 2.62, 2.7], "Mo1–Mo(s)": [2.34], "F2–Si(s)": [2.04]}, "own_bonds_Å": {"Mo1–F2": 2.12}, "bader_charge_e": -0.54, "bader_charges_e": {"Mo1": 0.24, "F2": -0.78}, "work_function_eV": {"clean": 4.45, "with_it": 4.49}, "d_band_centre_of_the_bonded_atoms_when_clean_eV": -0.11, "largest_move_of_a_slab_atom_Å": 0.43, "wavenumbers_cm-1": "117i 89 135 187 248 414", "structure_Å": "Mo1 0.00 0.00 1.64; F2 -0.19 -1.96 2.39; Si(s) -1.42 0.18 -0.13; Si(s) -0.19 -2.39 0.40; Si(s) 0.74 2.21 0.42; Mo(s) 1.48 -0.33 -0.14"}}, "run_times": ["a search for a fragment's poses with the learned potential PET-MAD (86 atoms): 173 s on 16 vCPUs (AMD EPYC).", "a search for a step's saddles with the learned potential PET-MAD (86 atoms): 1,472 s on 16 vCPUs (Intel Xeon).", "rev-vdW-DF2 search for a saddle and its ends in our DFT code, with the learned potential PET-MAD choosing the steps, 2 runs (86 atoms): 355 to 1,692 s each on 16 vCPUs (AMD EPYC, Intel Xeon).", "rev-vdW-DF2 relaxation of a slab in our DFT code (84 atoms): 23 s on 16 vCPUs (AMD EPYC).", "rev-vdW-DF2 single point on a slab in our DFT code, with a search for lower electronic states, 3 runs (84 to 86 atoms): 35 to 324 s each on 16 vCPUs (AMD EPYC, Intel Xeon).", "r²SCAN+rVV10 single point on a slab in our DFT code, with a search for lower electronic states, 2 runs (84 to 86 atoms): 231 to 251 s each on 16 vCPUs (Intel Xeon).", "optB88-vdW single point on a slab in our DFT code, with a search for lower electronic states, 2 runs (84 to 86 atoms): 51 to 63 s each on 16 vCPUs (AMD EPYC, Intel Xeon).", "RPBE single point on a slab in our DFT code, with a search for lower electronic states, 2 runs (84 to 86 atoms): 33 to 101 s each on 16 vCPUs (AMD EPYC, Intel Xeon).", "searches for saddles and their ends with a learned potential, and not DFT (86 atoms): 18 s on one shared H100.", "rev-vdW-DF2 force constants of an adsorbate by finite differences in our DFT code (86 atoms): 556 s on 16 vCPUs (Intel Xeon)."]}